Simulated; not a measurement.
{"formula": "LiYSiO4", "space_group": "P2_1/c", "property": "surface energy and band edges", "of": {"face": "(1 2 -1)", "termination": "Li, with O at 1.12 Å, O at 1.23 Å, 2 O at 1.37 Å, 2 O at 1.56 Å, O at 1.76 Å, O at 1.92 Å and LiY2Si2 at 2.21 Å beneath it as cut"}, "method": {"name": "r²SCAN on a slab, with HSE06 for the band edges that are marked so", "program": "dft", "known_error": "In our tests on ten faces, ionisation energies were on average 0.4 eV off in HSE06 and 0.8 in r²SCAN, and up to 1.1 and 1.7 too low (MgO), and seven faces' affinities 0.3 and 0.4 eV off on average, and up to 0.9 and 1.2; the surface energy is untested."}, "notes": ["The band edges are the crystal's own, and leave out the face's states in the gap.", "The cut isn't flat, but goes round some atoms.", "The slab is bare and stoichiometric. A learned potential (PET-OMat) chose its cut and starting positions, from which r²SCAN relaxed it, with its middle held. A reconstruction may have been missed.", "The remaining notes are on the crystal's structure and ground state.", "The gap in r²SCAN is typically 20 to 30% too narrow, by our tests."], "caution": "Some of these results are doubtful; see the notes after them.", "values": {"surface_energy_J_per_m2": 0.95, "ionisation_energy_eV": 6.82, "electron_affinity_eV": 0.95, "ionisation_energy_hse06_eV": 7.63, "electron_affinity_hse06_eV": 0.65, "gap_at_face_eV": 4.99, "filled_surface_states_above_valence_top_eV": 0.49, "empty_surface_states_below_conduction_bottom_eV": 0.4, "tensile_surface_stress_averaged_over_directions_N_per_m": 0.9, "outer_atoms_move_out_from_slab_middle_A": {"Li": -0.28}}, "structure": {"cell": {"a": 5.405, "b": 6.181, "c": 10.835, "beta": 113.59}, "sites": [["Li", "4e", 0.0799, 0.1337, 0.4305], ["Y", "4e", 0.4465, 0.6177, 0.6523], ["Si", "4e", 0.0947, 0.6512, 0.3588], ["O", "4e", 0.1843, 0.6633, 0.9747], ["O", "4e", 0.2252, 0.0713, 0.9447], ["O", "4e", 0.2312, 0.1402, 0.2236], ["O", "4e", 0.2393, 0.6613, 0.2518]], "relaxed_in": "r²SCAN", "starting_structure": "a calculated one from the Materials Project", "slab": {"atoms": 168, "thickness_A": 16.1, "surface_cell": {"a": 9.99, "b": 12.45, "gamma": 84.7}}}, "ground_state": {"method": "r²SCAN", "program": "dft", "energy_above_hull_meV_per_atom": 0, "magnetic_order": "none"}, "notes_on_the_results": {"notes": ["Relaxing moves Li atoms by up to 1.0 Å, so the values are of a face that has rearranged, and may no longer end as it was cut.", "The lowest of the face's empty states lies only 1.35 eV under the vacuum level, and so may reach well outside the face.", "The cut breaks 8.1 Li–O (1.92 to 2.04 Å) and 8.1 Y–O (2.28 to 2.41 Å) bonds per nm², besides 1.6 Li–O (2.68 Å) contacts, for the two new faces together.", "Another cut of this face gives 0.99 J/m²."]}, "run_times": {"this_property": ["The learned potential PET-OMat, first guess at the structure, which DFT may not use (28 atoms): 8 s on 4 vCPUs (Intel Xeon).", "The learned potential PET-OMat, screening and relaxations of candidate slabs, 4 runs: from 2.5 min (at most 128 atoms, 1 face) to 15 min (at most 128 atoms, 15 faces) on 16 vCPUs, summing to 27 min.", "r²SCAN relaxation in a fixed cell (112 atoms, 4 k-points, cell with vacuum, 6 steps): 5 s on one H100 GPU.", "r²SCAN relaxation in a fixed cell (112 atoms, 4 k-points, cell with vacuum, 6 steps): 72 s on 16 vCPUs (Intel Xeon).", "r²SCAN single point, 4 runs: from 20 s (28 atoms, 54 k-points) to 2.5 min (112 atoms, 6 k-points, cell with vacuum) on 4 vCPUs, summing to 5.0 min.", "r²SCAN relaxation in a fixed cell, 8 runs (cell with vacuum): from 19 s (56 atoms, 9 k-points, 6 steps) to 92 s (168 atoms, 4 k-points, 8 steps) on 16 vCPUs, summing to 5.5 min.", "r²SCAN single point, 12 runs (cell with vacuum): from 17 s (56 atoms, 6 k-points) to 1.9 min (168 atoms, 6 k-points) on 16 vCPUs, summing to 7.1 min.", "r²SCAN single point, 2 runs: 16 s (28 atoms, 48 k-points) and 29 s (56 atoms, 6 k-points, cell with vacuum) on 4 vCPUs.", "r²SCAN single point with band energies, 5 runs (cell with vacuum): from 47 s (84 atoms, 16 k-points, bands at 29 k-points) to 3.1 min (168 atoms, 6 k-points, bands at 14 k-points) on 16 vCPUs, summing to 8.2 min.", "r²SCAN single point with band energies, 2 runs (28 atoms, bands at 1 k-point): 19 s (18 k-points) and 24 s (24 k-points) on 4 vCPUs (Intel Xeon).", "HSE06 single point, 6 runs: from 12 s (28 atoms, 18 k-points) to 3.1 min (56 atoms, 6 k-points, cell with vacuum) on 16 vCPUs, summing to 8.9 min.", "Together these used 16 vCPU-hours and 5 s of an H100.", "These runs were for 5 cuts of its faces together."]}}